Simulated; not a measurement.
{"reaction": "[WOCl(OH)₃(H₂O)]⁻ + H⁺ + e⁻ ⇌ [WCl(OH)₄(H₂O)]⁻", "what": "Reduction of W(V) with 1 × chloride, at a net charge of −1, to W(IV), with a proton for each electron", "ligand": {"name": "chloride", "as_a_neutral_molecule": "HCl", "SMILES_without_its_movable_protons,_and_with_its_donors_numbered": "[Cl-:1]"}, "about": "An equilibrium in water at 25 °C and infinite dilution, of the sort that decides what wet etches, cleans and polishes dissolve and keep in solution. A complex here has one central atom, and is given in its lowest form found, with whatever number of bound waters that has. Ions and ligands are crossed to fill series, so many of these species would really precipitate, polymerise or react further, or form too slowly to be seen, and none of that is considered.", "series": ["Reduction of M(V) with 1 × chloride, at a net charge of −1, to M(IV), with a proton for each electron", "Reduction of W(V) with 1 × L, at a net charge of −1, to W(IV), with a proton for each electron", "Reduction of W(V) with n × chloride, at a net charge of −1, to W(IV), with a proton for each electron", "Reduction of W(V) with 1 × chloride, at a net charge of q, to W(IV), with a proton for each electron"], "method": {"solvent": "There are two models of the water, both inside a continuum. The fuller one gives each solute 12 explicit outer waters, beyond any that are bound to its centre. The other has no outer waters. The continuum has no hydrogen bonds, and hydrates small or highly charged ions too weakly, so without outer waters a reaction that neutralises charge is often too favourable by many powers of ten.", "structures": "The learned potential OrbMol-v2, with a cheap continuum and corrections from DFT, searched the number of bound waters, the donors, the protons' places, the shape and the conformation. The lowest forms were then relaxed in B3LYP-D4 by PySCF, in C-PCM water with SMD's radii, with def2-SVP on H to F, def2-TZVP on heavier atoms (less the main groups' f functions), and diffuse functions on N, chalcogens and halogens. They were ranked by their free energy in ωB97M-V, the main method, less 8 kJ/mol for each bound water, which is our estimate of its gain from outer waters. The lowest was given outer waters, as were any close second and any likely form with one or two more bound waters, which may last only among outer ones. The lowest of those was then taken, by that method and the potential's vibrations, or by DFT's own where those were in doubt. It's used in every method. The model with no outer waters uses the form from which that cluster was begun, which needn't be its own lowest. Except under its clusters, a species is described below as it is with no outer waters.", "outer_waters": "The learned potential searched about 250 arrangements of the outer waters on that form, and B3LYP-D4 relaxed the whole of the likeliest cluster in which the solute keeps its protons and ligands. Its vibrations are from one-sided differences of DFT's forces, less the potential's estimate of their anharmonic error. A solute X has the chemical potential of X(H₂O)₁₂, less that of (H₂O)₁₂ at a twelfth of the liquid's concentration. One minimum so stands for the liquid's many arrangements. Bound waters may come off as it relaxes, which leaves more than 12 outer ones, and those further ones are subtracted at water's own chemical potential. The solute's conformation isn't searched again among the waters, so it may keep an inner hydrogen bond that they would really open. A free ligand, or an ion with only water's ligands, usually has the mean of two or three independent searches. Any CCSD(T) value with outer waters is ωB97M-V's, plus what CCSD(T) changes in the reaction without them, in which each proton is for this counted as H₃O⁺ less H₂O. There is none if a species has another form among the waters.", "free_energies": "All methods share the terms for nuclear motion: a rigid rotor with B3LYP-D4's unscaled harmonic vibrations, from differences of its forces, with Grimme's free-rotor entropy for modes under about 100 cm⁻¹. Small imaginary wavenumbers, which waters' nearly free turns often give, count as real. The terms include the spin's multiplicity and the symmetry number, which for a complex and its clusters is that of its donors on the nearest ideal polyhedron, halved if it's chiral and its ligand isn't. A linear complex has the whole molecule's, if that is larger. Other forms, conformers and orbital degeneracy aren't counted. Solutes are at 1 mol/L, and water is the pure liquid.", "stand_ins": "So it searched again, with a closed-shell element standing in for the centre, for the forms and outer waters of [WOCl(OH)₃(H₂O)]⁻, and for the forms and outer waters of [WCl(OH)₄(H₂O)]⁻. DFT relaxed both results with the real element, and the second was taken if it was clearly lower or a new form.", "energies": "Final energies are single points by PySCF, in the def2-TZVPD basis with density fitting, in SMD's continuum of water at 25 °C, with SMD18's radii for Br and I and at least 2 Å for each metal. Elements past Kr have def2's scalar-relativistic core potentials, and there is no other relativity, no spin–orbit coupling and no counterpoise correction. The second continuum is C-PCM, with 1.2 times the van der Waals radii (1.32 Å for H, and at least 2.4 Å for metals) and no surface tensions. The values in a vacuum are on the same structures. There most ions with two or more negative charges don't bind their last electrons, which only the basis holds in. Open shells are unrestricted. Several fillings of the centre's open shell were tried where its levels lie close.", "water": "With outer waters, a water molecule's chemical potential is the step from (H₂O)₁₂ to (H₂O)₁₃, by the means of about 16 searches of each. Without them, it's that of one molecule in the continuum, at 55.34 mol/L.", "electrons": "The electron is at the standard hydrogen electrode, with H₂ gas at 1 bar calculated in the same method.", "properties": "Charges, spins and Wiberg's bond orders are of ωB97M-V's orbitals in SMD, in intrinsic atomic orbitals that are built on the free atoms' Hartree–Fock orbitals. The frontier levels are that calculation's too, where the lowest empty one is often a diffuse state, and the dipole is about the centre of mass.", "tests": "Of 464 species that were searched again with twice the starts, 13 came out over 14 kJ/mol lower with outer waters, which is 2.5 powers of ten in a constant, and 13 as much higher. The largest fall was 25 kJ/mol. Of 925 searches of outer waters on ions that had several, 1 ended over 25 kJ/mol above their middle one, or the lower of two. Such a stray is left out, but wouldn't be noticed in a complex with a ligand, which nearly always has only one. In 189 reactions with no outer waters, ωB97M-V/def2-QZVPPD was 2.9 kJ/mol from the main method on average (4.2% of their free energies' mean size). In 189 reactions with no outer waters, ωB97M-V by Psi4 was 0.9 kJ/mol from the main method on average (1.3% of their free energies' mean size).", "runs": "The runs below include those on rival forms, whose warnings needn't apply to the forms that are used."}, "results": [{"model": "with 12 outer waters", "equation": "[WOCl(OH)₃(H₂O)]⁻ + H⁺ + e⁻ ⇌ [WCl(OH)₄(H₂O)]⁻", "known_error": "Against 76 potentials that were measured, or follow from measured constants, ωB97M-V's values with 12 outer waters were 0.20 V off on average (34% of their mean size), with a mean error of +0.12. The other methods' average misses were: PBE0-D3(BJ) 0.19, r²SCAN-D4 0.31, CCSD(T) 0.08 (on 12). Between like-charged cases that differ only in the ion or the ligand, the 104 changes were off by 35% of their measured mean size, and 96% of the 83 of 0.2 V or more had the right sign. Within one oxidation state, the 46 changes were off by 14% of their measured mean size, and 100% of the 35 of 0.2 V or more had the right sign. The check of ωB97M-V, whose marks were 0.3 V, 50% and 85%, was passed. For the 6 with this case's charges, the mean error was +0.17, with a standard deviation of 0.39. For the 6 with this ligand, the mean error was +0.02, with a standard deviation of 0.19. Too few have this ion to give an error for those.", "scatter": "Independent searches of one solute's outer waters scatter by about 6 kJ/mol, which here is a standard deviation of about 0.08 in the value.", "standard potential against the hydrogen electrode, in V": {"ωB97M-V": -0.69, "PBE0-D3(BJ)": -0.74, "r²SCAN-D4": -0.95}, "agreement": "The 3 methods agree in sign, and span 0.26, or 38% of ωB97M-V's value. They share the structures and the model of the water, whose errors aren't in that spread."}, {"model": "with no outer waters", "equation": "[WOCl(OH)₃(H₂O)]⁻ + H⁺ + e⁻ ⇌ [WCl(OH)₄(H₂O)]⁻", "known_error": "Against 76 potentials that were measured, or follow from measured constants, ωB97M-V's values with no outer waters were 0.47 V off on average (83% of their mean size), with a mean error of +0.43. The other methods' average misses were: PBE0-D3(BJ) 0.36, r²SCAN-D4 0.27, LC-ωPBE-D3(BJ) 0.44, CCSD(T) 0.29 (on 12). Between like-charged cases that differ only in the ion or the ligand, the 104 changes were off by 29% of their measured mean size, and 99% of the 83 of 0.2 V or more had the right sign. Within one oxidation state, the 46 changes were off by 18% of their measured mean size, and 100% of the 35 of 0.2 V or more had the right sign. The check of ωB97M-V, whose marks were 0.3 V, 50% and 85%, was missed. For the 6 with this case's charges, the mean error was +0.29, with a standard deviation of 0.45. For the 6 with this ligand, the mean error was +0.51, with a standard deviation of 0.38. Too few have this ion to give an error for those.", "standard potential against the hydrogen electrode, in V": {"ωB97M-V": -0.84, "PBE0-D3(BJ)": -0.92, "r²SCAN-D4": -1.13, "LC-ωPBE-D3(BJ)": -0.79}, "agreement": "The 4 methods agree in sign, and span 0.34, or 40% of ωB97M-V's value. They share the structures and the model of the water, whose errors aren't in that spread.", "in_another_continuum": {"ωB97M-V in C-PCM": -0.85}}], "change_per_unit_of_pH_V": -0.059, "free_energy's_parts_kJ_per_mol, with H₂ as the reductant": {"ωB97M-V energy in a vacuum": 73.6, "ωB97M-V SMD solvation": -16.1, "B3LYP-D4 nuclear motion, with spin and symmetry": 23.6, "total with no outer waters": 81.1, "ωB97M-V change to the model with outer waters": -14.5, "total with 12 outer waters": 66.6}, "species": [{"species": "[WOCl(OH)₃(H₂O)]⁻", "spin": "doublet", "spins_tried": ["doublet"], "ωB97M-V_⟨S²⟩": 0.754, "coordination_number": 6, "shape": "distorted octahedral", "opposite_each_other": ["Cl and OH", "H₂O and O", "OH and OH"], "bonds_to_the_centre": [{"donor": "Cl", "B3LYP-D4_lengths_Å": [2.464], "ωB97M-V_bond_orders": [0.54]}, {"donor": "O", "B3LYP-D4_lengths_Å": [1.73], "ωB97M-V_bond_orders": [1.73]}, {"donor": "OH", "B3LYP-D4_lengths_Å": [1.975, 1.998, 1.998], "ωB97M-V_bond_orders": [0.7, 0.66, 0.66]}, {"donor": "H₂O", "B3LYP-D4_lengths_Å": [2.495], "ωB97M-V_bond_orders": [0.15]}], "ωB97M-V_charges_e": {"W": 1.8, "Cl": -0.6, "OH, on average": -0.52, "O": -0.73, "H₂O": 0.09}, "ωB97M-V_spin_on_the_centre": 0.96, "most_positive_proton": {"on": "O", "ωB97M-V_charge_e": 0.422, "B3LYP-D4_bond_length_Å": 0.971}, "ωB97M-V_levels_eV": {"highest filled": -7.505, "lowest empty": 0.738}, "ωB97M-V_dipole_D": 7.55, "ωB97M-V_SMD_solvation_energy_kJ_per_mol": -299.3, "B3LYP-D4_zero_point_energy_kJ_per_mol": 177.4, "symmetry_number": 1, "searched": {"relaxations by the learned potential": 264, "constitutions ranked by DFT": 14, "forms that DFT began to relax": 14}, "other_forms": [{"form": "[WOCl(OH)₃]⁻", "spin": "doublet", "shape": "trigonal bipyramidal", "donors": {"Cl": 1, "OH": 3, "O": 1}, "free_energy_above_it_with_no_outer_waters_kJ_per_mol": {"ωB97M-V": -8.2, "PBE0-D3(BJ)": -14.5, "r²SCAN-D4": -9.6, "LC-ωPBE-D3(BJ)": -10.6}}], "B3LYP-D4_harmonic_wavenumbers_cm⁻¹": "106 123 125 139 160 178 202 217 236 260 264 274 318 333 362 455 518 535 540 587 756 775 798 931 1571 3756 3758 3773 3776 3834", "B3LYP-D4_atoms_Å": "W 0.000 0.000 0.000; Cl -0.412 0.469 2.384; O 1.954 -0.168 0.380; O 0.525 0.289 -1.882; O -0.560 -1.636 0.000; O 0.781 2.365 0.153; O -1.627 1.060 -0.469; H 2.195 -0.146 1.318; H 1.454 0.079 -2.065; H 0.097 2.981 0.463; H 1.523 2.480 0.769; H -2.159 1.351 0.287", "forms_compared_with_outer_waters": {"about": "Each is from its own search, and as DFT left it. Their free energies are by ωB97M-V and the learned potential's vibrations, and are unsure by about 10 kJ/mol. ", "forms": [{"form": "[WOCl(OH)₃(H₂O)]⁻", "spin": "doublet", "shape": "octahedral", "donors": {"Cl": 1, "OH": 3, "O": 1, "H₂O": 1}, "free_energy_kJ_per_mol": 0}, {"form": "[WOCl(OH)₃]⁻", "spin": "doublet", "shape": "trigonal bipyramidal", "donors": {"Cl": 1, "OH": 3, "O": 1}, "free_energy_kJ_per_mol": 2}]}, "its_clusters_with_outer_waters": [{"hydrogen_bonds_given_to_the_outer_waters": 4, "hydrogen_bonds_taken_from_them": 8, "ωB97M-V_charge_on_them_e": -0.21, "B3LYP-D4_bonds_to_the_centre_Å": {"Cl": [2.502], "O": [1.735], "OH": [1.972, 1.987, 2.015], "H₂O": [2.36]}, "ωB97M-V_chemical_potential_less_that_with_no_outer_waters_kJ_per_mol": -0.1}], "the_first_cluster's_B3LYP-D4_atoms_Å": "W 0.000 0.000 0.000; Cl -0.729 -0.072 2.392; O 1.814 -0.640 0.597; O 0.756 0.547 -1.738; O -0.740 -1.519 -0.393; O 1.043 1.970 0.775; O -1.458 1.276 -0.439; H 1.905 -0.805 1.548; H 1.714 0.385 -1.917; H 0.495 2.800 0.883; H 1.498 1.841 1.646; H -2.218 1.417 0.169; O -0.375 4.215 1.081; H -0.820 4.182 0.201; H -1.028 3.874 1.730; O -3.772 2.072 0.952; H -3.295 2.441 1.724; H -3.915 2.838 0.351; O -1.981 -3.501 1.125; H -1.545 -2.808 0.583; H -1.966 -3.143 2.026; O 3.461 0.557 -2.353; H 3.506 1.388 -1.831; H 3.814 -0.146 -1.760; O 2.141 1.462 3.212; H 1.399 0.923 3.537; H 2.164 2.231 3.803; O -0.814 -0.055 -3.902; H -0.238 0.167 -3.131; H -0.556 0.579 -4.587; O 3.062 2.915 -0.899; H 2.393 2.589 -0.250; H 3.688 3.448 -0.388; O -1.379 3.724 -1.444; H -1.408 2.772 -1.137; H -0.586 3.741 -2.026; O -1.972 2.866 2.935; H -1.532 1.991 2.934; H -2.106 3.091 3.868; O -4.025 4.183 -0.894; H -3.089 4.163 -1.201; H -4.133 5.050 -0.474; O 0.955 3.111 -2.819; H 0.779 2.193 -2.507; H 1.733 3.358 -2.283; O 4.032 -1.502 -0.608; H 3.212 -1.211 -0.119; H 4.762 -1.361 0.013"}, {"species": "[WCl(OH)₄(H₂O)]⁻", "spin": "triplet", "spins_tried": ["triplet", "singlet"], "ωB97M-V_⟨S²⟩": 2.007, "coordination_number": 6, "shape": "octahedral", "opposite_each_other": ["Cl and OH", "H₂O and OH", "OH and OH"], "bonds_to_the_centre": [{"donor": "Cl", "B3LYP-D4_lengths_Å": [2.502], "ωB97M-V_bond_orders": [0.47]}, {"donor": "OH", "B3LYP-D4_lengths_Å": [1.951, 1.991, 1.991, 2.055], "ωB97M-V_bond_orders": [0.82, 0.71, 0.71, 0.59]}, {"donor": "H₂O", "B3LYP-D4_lengths_Å": [2.321], "ωB97M-V_bond_orders": [0.24]}], "ωB97M-V_charges_e": {"W": 1.63, "Cl": -0.66, "OH, on average": -0.53, "H₂O": 0.14}, "ωB97M-V_spin_on_the_centre": 1.85, "most_positive_proton": {"on": "O", "ωB97M-V_charge_e": 0.431, "B3LYP-D4_bond_length_Å": 0.972}, "ωB97M-V_levels_eV": {"highest filled": -6.899, "lowest empty": 0.693}, "ωB97M-V_dipole_D": 7.64, "ωB97M-V_SMD_solvation_energy_kJ_per_mol": -315.4, "B3LYP-D4_zero_point_energy_kJ_per_mol": 202.8, "symmetry_number": 1, "searched": {"relaxations by the learned potential": 523, "constitutions ranked by DFT": 26, "forms that DFT began to relax": 25}, "other_forms": [{"form": "[WCl(OH)₄]⁻", "spin": "triplet", "shape": "trigonal bipyramidal", "donors": {"Cl": 1, "OH": 4}, "free_energy_above_it_with_no_outer_waters_kJ_per_mol": {"ωB97M-V": 0.7, "PBE0-D3(BJ)": -6.6, "r²SCAN-D4": -1.9, "LC-ωPBE-D3(BJ)": -1.2}}, {"form": "[WOCl(OH)₂(H₂O)]⁻", "spin": "singlet", "shape": "trigonal bipyramidal", "donors": {"Cl": 1, "OH": 2, "O": 1, "H₂O": 1}, "free_energy_above_it_with_no_outer_waters_kJ_per_mol": {"ωB97M-V": 37.9, "PBE0-D3(BJ)": 44.9, "r²SCAN-D4": 59.2, "LC-ωPBE-D3(BJ)": 57.0}}], "B3LYP-D4_harmonic_wavenumbers_cm⁻¹": "97 102 116 123 133 160 166 179 185 207 235 248 280 360 406 444 456 493 514 559 619 620 735 746 751 800 1562 3735 3743 3757 3760 3786 3821", "B3LYP-D4_atoms_Å": "W 0.000 0.000 0.000; Cl 1.033 0.226 2.267; O 1.290 -1.388 -0.465; O -1.501 -1.063 0.762; O 0.931 1.642 -0.632; O -1.563 1.649 0.474; O -0.898 -0.199 -1.838; H 1.928 -1.588 0.240; H -1.453 -1.209 1.720; H 1.501 2.072 0.025; H -2.166 1.417 1.199; H -1.175 2.506 0.715; H -0.469 0.333 -2.524", "its_clusters_with_outer_waters": [{"hydrogen_bonds_given_to_the_outer_waters": 6, "hydrogen_bonds_taken_from_them": 8, "ωB97M-V_charge_on_them_e": -0.22, "B3LYP-D4_bonds_to_the_centre_Å": {"Cl": [2.545], "OH": [1.947, 1.988, 2.023, 2.051], "H₂O": [2.234]}, "ωB97M-V_chemical_potential_less_that_with_no_outer_waters_kJ_per_mol": -14.6}], "the_first_cluster's_B3LYP-D4_atoms_Å": "W 0.000 0.000 0.000; Cl 1.548 0.603 1.928; O 0.803 -1.764 -0.192; O -1.488 -0.424 1.248; O 1.178 0.987 -1.316; O -0.898 2.041 0.131; O -1.296 -0.427 -1.531; H 1.644 -1.943 0.290; H -1.373 -0.159 2.181; H 1.853 1.578 -0.924; H -1.511 2.287 0.868; H -0.394 2.850 -0.130; H -0.867 -0.733 -2.353; O 4.436 -1.593 -1.494; H 3.752 -1.200 -2.091; H 5.178 -0.971 -1.521; O -2.717 2.539 2.077; H -3.356 1.913 1.641; H -3.160 3.398 2.132; O 2.463 -0.498 -3.092; H 1.999 0.092 -2.428; H 2.870 0.106 -3.732; O 0.126 2.715 -3.092; H 0.499 1.994 -2.515; H 0.758 2.812 -3.819; O 0.018 -1.471 -3.898; H 0.932 -1.125 -3.752; H -0.216 -1.234 -4.807; O 0.462 4.191 -0.834; H 0.067 5.075 -0.793; H 0.342 3.868 -1.763; O -3.978 0.551 0.750; H -3.908 0.804 -0.200; H -3.119 0.081 0.915; O 3.326 -2.000 0.987; H 3.188 -1.133 1.408; H 3.779 -1.803 0.130; O 2.799 2.952 0.051; H 2.515 2.460 0.844; H 2.038 3.532 -0.168; O -3.403 1.092 -1.933; H -2.569 0.536 -1.825; H -3.084 2.003 -2.015; O -1.124 1.017 3.800; H -1.675 1.658 3.300; H -0.229 1.119 3.430; O 0.155 -3.642 -2.076; H 0.386 -3.007 -1.355; H 0.030 -3.052 -2.846"}], "run_times": ["a search by a learned potential (OrbMol-v2, with a cheap continuum), with single points and forces by B3LYP-D4 in C-PCM water in PySCF, 3 runs (12 to 13 atoms): 171 to 205 s each on 8 vCPUs (AMD EPYC).", "relaxation of the likeliest forms by B3LYP-D4 in C-PCM water, in PySCF, 6 runs (12 to 15 atoms): 245 to 586 s each on 8 vCPUs (AMD EPYC).", "a search by a learned potential (OrbMol-v2, with a cheap continuum and a closed-shell stand-in for the centre), with single points and forces by B3LYP-D4 in C-PCM water in PySCF, 3 runs (13 to 15 atoms): 210 to 270 s each on 8 vCPUs (AMD EPYC, Intel Xeon).", "a search by a learned potential (OrbMol-v2, with a cheap continuum), with single points by B3LYP-D4 in C-PCM water in PySCF (3 atoms): 18 s on 8 vCPUs (AMD EPYC).", "relaxation of the likeliest forms by B3LYP-D4 in C-PCM water, in PySCF (3 atoms): 17 s on 4 vCPUs (AMD EPYC).", "vibrations by B3LYP-D4 in C-PCM water, in PySCF, 4 runs (2 to 10 atoms): 5 to 309 s each on 4 vCPUs (AMD EPYC).", "def2-TZVPD single points in PySCF, in four functionals in SMD water, and in ωB97M-V also in C-PCM and a vacuum, 18 runs (2 to 13 atoms): 5 to 476 s each on 4 vCPUs (AMD EPYC, Intel Xeon).", "vibrations by B3LYP-D4 in C-PCM water, in PySCF, 3 runs (10 to 13 atoms): 118 to 219 s each on 16 vCPUs (AMD EPYC, Intel Xeon).", "a search of outer waters by a learned potential (OrbMol-v2, with a cheap continuum), 3 runs (45 to 49 atoms): 552 to 836 s each on 32 vCPUs (AMD EPYC, Intel Xeon).", "relaxation with outer waters by B3LYP-D4 in C-PCM water, in PySCF, 6 runs (45 to 49 atoms): 652 to 1,337 s each on 16 vCPUs (AMD EPYC, Intel Xeon).", "a search of outer waters by a learned potential (OrbMol-v2, with a cheap continuum), with a closed-shell stand-in for the centre, 3 runs (45 to 49 atoms): 742 to 1,116 s each on 32 vCPUs (AMD EPYC, Intel Xeon).", "def2-TZVPD single points in PySCF, in three functionals in SMD water, 3 runs (45 to 49 atoms): 1,030 to 1,780 s each on 16 vCPUs (AMD EPYC, Intel Xeon).", "vibrations with outer waters by B3LYP-D4 in C-PCM water, in PySCF, 6 runs (48 to 49 atoms): 1,184 to 1,989 s each on 32 vCPUs (AMD EPYC).", "relaxation by B3LYP-D4 in C-PCM water, in PySCF (2 atoms): 17 s on 4 vCPUs (AMD EPYC)."]}